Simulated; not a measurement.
{"material": "TiN(001) on LaOCl(001) (matlockite structure)", "family": "metal films on oxides and halides", "design": {"metal": "TiN(001)", "substrate": "LaOCl(001)"}, "interface": "TiN(001) on LaOCl(001) (matlockite structure)", "metal_structure": "rock salt", "model": "A clean film on a clean face, at 0 K. It is strained to a common cell with at least six of its atoms to a layer, and never to a smaller one or a multiple of that, even where the two lattices match, so it usually meets the face at many different sites. The work of adhesion is the work to part them, or twice the metal's surface energy if that is less. The contact angle follows from it by the Young–Dupré equation.", "method": "r²SCAN+rVV10 with PAW at 450 eV, in the DFT code. The learned potential PET-MAD searched for the face's reconstruction and the film's placing, and DFT relaxed the lowest that it found, with the ceramic's lower half held and the film's outer layers rigid. There is no dipole correction. Each material's crystal and surface energy, and an insulator's band edges, were calculated once beforehand, and aren't among this design's timed runs.", "check_against_measurements": {"summary": "The work of adhesion was compared with published wetting, mostly read at second hand (Harding 1970, Ogino 1973, Li 1992, Gladkikh 2015, and others). Nearly all is of liquid drops, whose works were divided by 0.78, the median ratio of the liquids' measured tensions to the calculated surface energies. On 46 pairs, changes were 0.73 J/m² off, against 0.84 for predicting none, but changes of substrate alone were no better than predicting none, and Fe, Co and Ni on silica came out about 1 J/m² too low. So the least change is supported only for a change of metal. A single contact angle, fitted to all pairs, does better, at 0.60. Pairs that reacted in the laboratory were left out, though some are allowed here, such as Ti on MgO. The angle was not scored, and the height and the barrier are unchecked. Three pairs that were found later, on Y₂O₃ and BaTiO₃, were missed by 0.4 to 0.6 J/m², and leave those figures nearly as they are. Only 16 of the listed crystals were compared, so the rest are unchecked, as are films of Sb, Bi and compounds.", "properties": {"work of adhesion": {"bar": "missed, with an error in a change of 0.73 J/m² where at most 0.45 was allowed, and 73% of signs right where 80% were needed", "least_change_taken_as_resolved": "0.8 J/m²"}}, "failed": {"a work of adhesion's change between two substrates": "an error in a change of 0.68 J/m², against a bar of 0.45 and 0.60 for predicting no change"}}, "warnings": ["A barrier below about 1 eV may be no barrier at all, since r²SCAN's Fermi level stops near its own conduction edge, which lies up to 0.8 eV below HSE06's.", "The film is perfectly ordered, and none of its elements is let gather at a face. Its contact angle is only formal."], "work_of_adhesion_J_per_m2": 0.38, "work_to_part_J_per_m2": 0.38, "work_to_part_before_sides_relax_J_per_m2": 0.41, "work_to_part_by_PET_MAD_J_per_m2": 0.23, "given_back_as_sides_relax_J_per_m2": {"film": 0.02, "ceramic": 0.01}, "contact_angle_degrees": 142, "metal_surface_energy_J_per_m2": 1.78, "ceramic_surface_energy_mean_of_both_faces_J_per_m2": 0.38, "first_layer_above_highest_ceramic_atom_angstrom": 2.95, "first_layer_to_nearest_ceramic_atom": {"N–Cl": {"least_angstrom": 3.09, "mean_angstrom": 3.34, "film_atoms": 9, "film_atoms_near_the_least": 6, "near_means_within_angstrom": 0.35}, "N–La": {"least_angstrom": 4.36, "mean_angstrom": 4.65, "film_atoms": 9, "film_atoms_near_the_least": 4, "near_means_within_angstrom": 0.35}, "N–O": {"least_angstrom": 5.55, "mean_angstrom": 5.66, "film_atoms": 9, "film_atoms_near_the_least": 8, "near_means_within_angstrom": 0.35}, "Ti–Cl": {"least_angstrom": 3.06, "mean_angstrom": 3.52, "film_atoms": 9, "film_atoms_near_the_least": 4, "near_means_within_angstrom": 0.35}, "Ti–La": {"least_angstrom": 4.46, "mean_angstrom": 4.71, "film_atoms": 9, "film_atoms_near_the_least": 7, "near_means_within_angstrom": 0.35}, "Ti–O": {"least_angstrom": 5.69, "mean_angstrom": 5.78, "film_atoms": 9, "film_atoms_near_the_least": 9, "near_means_within_angstrom": 0.35}}, "in_the_top_angstrom_of_a_cell_of_the_bare_face": "1 Cl", "area_angstrom2": 84.1, "film_principal_strains": [0.0233, 0.0233], "angle_as_laid_between_film_shortest_in_plane_bond_and_face_shortest_repeat_degrees": 18.4, "k_mesh": [3, 3, 1], "electron_barrier_with_HSE06_edges_eV": 0.56, "ceramic_HSE06_gap_on_its_mesh_eV": 5.64, "barrier_range_over_the_middle_atoms_eV": 0.08, "barrier_definition": "The bulk's HSE06 conduction edge, lined up on the electrostatic potential at the slab's middle atoms, less the slab's r²SCAN+rVV10 Fermi level. The range is the span of those atoms' line-ups. That span is between single sites of a thin, relaxed slab, and isn't the mean's error. In 173 test designs the innermost atoms alone moved the mean by at most about 0.25 eV.", "bulk_HSE06_and_r2SCAN_edges_seconds_on_16_CPUs": 13, "crystals": ["LaOCl is indexed in P4/nmm, with a = 4.102 Å, c = 6.897 Å, as DFT relaxed it. It started from the Crystallography Open Database's entry 2101549, which PET-MAD relaxed first."], "structure_relaxed_by_PET_MAD": {"cell_angstrom": [[4.102, 8.203, 0.0], [-8.203, 4.102, 0.0], [0.0, 0.0, 32.416]], "elements": ["Cl", "Cl", "Cl", "Cl", "Cl", "La", "La", "La", "La", "La", "O", "O", "O", "O", "O", "O", "O", "O", "O", "O", "La", "La", "La", "La", "La", "Cl", "Cl", "Cl", "Cl", "Cl", "Cl", "Cl", "Cl", "Cl", "Cl", "La", "La", "La", "La", "La", "O", "O", "O", "O", "O", "O", "O", "O", "O", "O", "La", "La", "La", "La", "La", "Cl", "Cl", "Cl", "Cl", "Cl", "Ti", "Ti", "Ti", "Ti", "Ti", "Ti", "Ti", "Ti", "Ti", "N", "N", "N", "N", "N", "N", "N", "N", "N", "Ti", "Ti", "Ti", "Ti", "Ti", "Ti", "Ti", "Ti", "Ti", "N", "N", "N", "N", "N", "N", "N", "N", "N", "Ti", "Ti", "Ti", "Ti", "Ti", "Ti", "Ti", "Ti", "Ti", "N", "N", "N", "N", "N", "N", "N", "N", "N", "Ti", "Ti", "Ti", "Ti", "Ti", "Ti", "Ti", "Ti", "Ti", "N", "N", "N", "N", "N", "N", "N", "N", "N"], "positions_angstrom": [[-2.052, 4.1, 5.5], [-2.052, 8.202, 5.5], [-6.153, 4.1, 5.5], [2.05, 4.1, 5.5], [2.05, 8.202, 5.5], [-4.103, 6.151, 6.896], [-4.103, 10.253, 6.896], [-0.002, 2.05, 6.896], [-0.002, 6.151, 6.896], [-0.002, 10.253, 6.896], [-4.103, 4.1, 8.108], [-4.103, 8.202, 8.108], [4.1, 8.202, 8.108], [-0.002, 4.1, 8.108], [-0.002, 8.202, 8.108], [-2.052, 6.151, 8.108], [-2.052, 10.253, 8.108], [-6.154, 6.151, 8.108], [2.049, 6.151, 8.108], [-2.052, 2.05, 8.108], [-2.052, 4.1, 9.319], [-2.052, 8.202, 9.319], [-6.154, 4.1, 9.319], [2.049, 4.1, 9.319], [2.049, 8.202, 9.319], [-4.102, 6.152, 10.651], [-4.102, 10.254, 10.651], [0.0, 2.051, 10.651], [0.0, 6.152, 10.651], [-4.102, 2.051, 10.651], [-2.051, 4.108, 12.523], [-2.055, 8.212, 12.524], [-6.157, 4.102, 12.524], [2.051, 4.114, 12.524], [2.059, 8.207, 12.525], [-4.101, 6.155, 13.801], [-4.102, 10.262, 13.828], [-0.0, 2.062, 13.806], [-0.002, 6.161, 13.804], [0.006, 10.265, 13.801], [-4.098, 4.102, 15.072], [-4.099, 8.193, 15.06], [4.103, 8.228, 15.077], [0.003, 4.123, 15.067], [0.006, 8.218, 15.052], [-2.058, 6.16, 15.066], [-2.029, 10.264, 15.065], [-6.151, 6.158, 15.052], [2.039, 6.162, 15.069], [-2.037, 2.06, 15.069], [-2.047, 4.113, 16.241], [-2.041, 8.22, 16.239], [-6.155, 4.118, 16.245], [2.06, 4.098, 16.241], [2.04, 8.21, 16.244], [-4.271, 5.99, 17.788], [-4.077, 10.221, 17.593], [0.128, 2.274, 17.784], [-0.182, 6.333, 17.776], [0.197, 10.142, 17.794], [-6.194, 16.535, 20.757], [-3.478, 15.154, 20.679], [-8.908, 17.916, 20.674], [-7.578, 13.819, 20.671], [-4.83, 12.431, 20.741], [-10.305, 15.173, 20.739], [-4.814, 19.25, 20.683], [-2.087, 17.901, 20.738], [-7.557, 20.648, 20.737], [-4.144, 17.202, 20.606], [-1.407, 15.87, 20.557], [-6.859, 18.587, 20.602], [-5.526, 14.487, 20.603], [-2.777, 13.102, 20.565], [-8.245, 15.869, 20.6], [-6.862, 11.75, 20.561], [-4.145, 10.388, 20.634], [-9.63, 13.12, 20.561], [-6.876, 18.596, 22.715], [-4.137, 17.214, 22.717], [-1.423, 15.834, 22.703], [-8.255, 15.857, 22.714], [-5.519, 14.479, 22.716], [-2.764, 13.139, 22.706], [-9.594, 13.108, 22.704], [-6.899, 11.767, 22.705], [-4.146, 10.385, 22.736], [-6.194, 16.536, 22.71], [-3.463, 15.166, 22.69], [-8.923, 17.906, 22.688], [-7.565, 13.806, 22.688], [-4.828, 12.436, 22.706], [-10.295, 15.171, 22.704], [-4.824, 19.266, 22.69], [-2.093, 17.903, 22.705], [-7.56, 20.638, 22.704], [-6.193, 16.538, 24.803], [-3.459, 15.171, 24.803], [-8.928, 17.905, 24.803], [-7.56, 13.804, 24.803], [-4.826, 12.437, 24.803], [-10.295, 15.171, 24.803], [-4.826, 19.273, 24.803], [-2.092, 17.905, 24.803], [-7.56, 20.64, 24.803], [-4.142, 17.222, 24.803], [-1.408, 15.855, 24.803], [-6.877, 18.589, 24.803], [-5.51, 14.487, 24.803], [-2.775, 13.12, 24.803], [-8.244, 15.855, 24.803], [-6.877, 11.753, 24.803], [-4.142, 10.386, 24.803], [-9.611, 13.12, 24.803], [-6.877, 18.589, 26.916], [-4.142, 17.222, 26.916], [-1.408, 15.855, 26.916], [-8.244, 15.855, 26.916], [-5.51, 14.487, 26.916], [-2.775, 13.12, 26.916], [-9.611, 13.12, 26.916], [-6.877, 11.753, 26.916], [-4.142, 10.386, 26.916], [-6.193, 16.538, 26.916], [-3.459, 15.171, 26.916], [-8.928, 17.905, 26.916], [-7.56, 13.804, 26.916], [-4.826, 12.437, 26.916], [-10.295, 15.171, 26.916], [-4.826, 19.273, 26.916], [-2.092, 17.905, 26.916], [-7.56, 20.64, 26.916]]}, "structure_relaxed_by_DFT": {"cell_angstrom": [[4.102, 8.203, 0.0], [-8.203, 4.102, 0.0], [0.0, 0.0, 32.416]], "elements": ["Cl", "Cl", "Cl", "Cl", "Cl", "La", "La", "La", "La", "La", "O", "O", "O", "O", "O", "O", "O", "O", "O", "O", "La", "La", "La", "La", "La", "Cl", "Cl", "Cl", "Cl", "Cl", "Cl", "Cl", "Cl", "Cl", "Cl", "La", "La", "La", "La", "La", "O", "O", "O", "O", "O", "O", "O", "O", "O", "O", "La", "La", "La", "La", "La", "Cl", "Cl", "Cl", "Cl", "Cl", "Ti", "Ti", "Ti", "Ti", "Ti", "Ti", "Ti", "Ti", "Ti", "N", "N", "N", "N", "N", "N", "N", "N", "N", "Ti", "Ti", "Ti", "Ti", "Ti", "Ti", "Ti", "Ti", "Ti", "N", "N", "N", "N", "N", "N", "N", "N", "N", "Ti", "Ti", "Ti", "Ti", "Ti", "Ti", "Ti", "Ti", "Ti", "N", "N", "N", "N", "N", "N", "N", "N", "N", "Ti", "Ti", "Ti", "Ti", "Ti", "Ti", "Ti", "Ti", "Ti", "N", "N", "N", "N", "N", "N", "N", "N", "N"], "positions_angstrom": [[-2.052, 4.1, 5.5], [-2.052, 8.202, 5.5], [-6.153, 4.1, 5.5], [2.05, 4.1, 5.5], [2.05, 8.202, 5.5], [-4.103, 6.151, 6.896], [-4.103, 10.253, 6.896], [-0.002, 2.05, 6.896], [-0.002, 6.151, 6.896], [-0.002, 10.253, 6.896], [-4.103, 4.1, 8.108], [-4.103, 8.202, 8.108], [4.1, 8.202, 8.108], [-0.002, 4.1, 8.108], [-0.002, 8.202, 8.108], [-2.052, 6.151, 8.108], [-2.052, 10.253, 8.108], [-6.154, 6.151, 8.108], [2.049, 6.151, 8.108], [-2.052, 2.05, 8.108], [-2.052, 4.1, 9.319], [-2.052, 8.202, 9.319], [-6.154, 4.1, 9.319], [2.049, 4.1, 9.319], [2.049, 8.202, 9.319], [-4.102, 6.152, 10.651], [-4.102, 10.254, 10.651], [0.0, 2.051, 10.651], [0.0, 6.152, 10.651], [-4.102, 2.051, 10.651], [-2.051, 4.104, 12.48], [-2.055, 8.205, 12.481], [-6.154, 4.099, 12.481], [2.051, 4.108, 12.481], [2.056, 8.204, 12.481], [-4.1, 6.152, 13.817], [-4.102, 10.257, 13.843], [-0.002, 2.057, 13.819], [-0.003, 6.155, 13.82], [0.003, 10.26, 13.816], [-4.101, 4.097, 15.044], [-4.103, 8.191, 15.035], [4.103, 8.219, 15.04], [-0.002, 4.113, 15.039], [0.001, 8.21, 15.02], [-2.061, 6.155, 15.044], [-2.035, 10.256, 15.039], [-6.153, 6.155, 15.021], [2.038, 6.157, 15.036], [-2.045, 2.056, 15.04], [-2.05, 4.103, 16.256], [-2.041, 8.208, 16.249], [-6.152, 4.116, 16.251], [2.052, 4.094, 16.25], [2.039, 8.208, 16.251], [-4.21, 6.07, 17.664], [-4.094, 10.238, 17.524], [0.075, 2.147, 17.648], [-0.076, 6.256, 17.64], [0.099, 10.178, 17.67], [-6.193, 16.537, 20.709], [-3.474, 15.15, 20.658], [-8.91, 17.918, 20.651], [-7.578, 13.816, 20.649], [-4.826, 12.434, 20.7], [-10.301, 15.169, 20.7], [-4.81, 19.253, 20.66], [-2.089, 17.904, 20.698], [-7.561, 20.646, 20.698], [-4.146, 17.206, 20.574], [-1.404, 15.865, 20.524], [-6.862, 18.585, 20.569], [-5.521, 14.488, 20.568], [-2.78, 13.106, 20.537], [-8.243, 15.865, 20.564], [-6.867, 11.746, 20.528], [-4.143, 10.387, 20.612], [-9.626, 13.123, 20.533], [-6.877, 18.594, 22.68], [-4.136, 17.215, 22.682], [-1.417, 15.838, 22.674], [-8.25, 15.855, 22.679], [-5.517, 14.479, 22.68], [-2.763, 13.134, 22.676], [-9.595, 13.109, 22.675], [-6.891, 11.764, 22.675], [-4.144, 10.384, 22.697], [-6.194, 16.536, 22.658], [-3.463, 15.167, 22.648], [-8.924, 17.905, 22.647], [-7.563, 13.806, 22.646], [-4.827, 12.436, 22.657], [-10.295, 15.17, 22.657], [-4.825, 19.267, 22.648], [-2.092, 17.903, 22.657], [-7.56, 20.639, 22.657], [-6.194, 16.537, 24.762], [-3.459, 15.169, 24.762], [-8.928, 17.904, 24.762], [-7.561, 13.802, 24.762], [-4.826, 12.435, 24.762], [-10.295, 15.169, 24.762], [-4.826, 19.271, 24.762], [-2.092, 17.904, 24.762], [-7.561, 20.638, 24.762], [-4.143, 17.22, 24.762], [-1.408, 15.853, 24.762], [-6.877, 18.587, 24.762], [-5.51, 14.486, 24.762], [-2.776, 13.119, 24.762], [-8.244, 15.853, 24.762], [-6.877, 11.752, 24.762], [-4.143, 10.384, 24.762], [-9.612, 13.119, 24.762], [-6.877, 18.587, 26.875], [-4.143, 17.22, 26.875], [-1.408, 15.853, 26.875], [-8.244, 15.853, 26.875], [-5.51, 14.486, 26.875], [-2.776, 13.119, 26.875], [-9.612, 13.119, 26.875], [-6.877, 11.752, 26.875], [-4.143, 10.384, 26.875], [-6.194, 16.537, 26.875], [-3.459, 15.169, 26.875], [-8.928, 17.904, 26.875], [-7.561, 13.802, 26.875], [-4.826, 12.435, 26.875], [-10.295, 15.169, 26.875], [-4.826, 19.271, 26.875], [-2.092, 17.904, 26.875], [-7.561, 20.638, 26.875]]}, "run_times": ["search of a film's placings with PET-MAD (132 atoms): 59 s on 16 vCPUs (Intel Xeon).", "r²SCAN+rVV10 relaxation of a slab, 5 runs (60 to 132 atoms): 34 to 304 s each on 16 vCPUs (AMD EPYC, Intel Xeon).", "r²SCAN+rVV10 levels of a slab (132 atoms): 91 s on 16 vCPUs (AMD EPYC)."]}